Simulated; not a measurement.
{"formula": "TlScMo2O8", "space_group": "P-3m1", "property": "Bader charges", "method": {"name": "r²SCAN, with Bader's analysis of the density", "program": "our DFT code", "known_error": "In our tests on over 100 crystals, our DFT code's and VASP's mean charges of an element differed by 0.01 e in the median, and by about 0.3 e at most, in perchlorates, where our DFT code's match a calculation with all the electrons."}, "notes": ["Sites are numbered by element in the order of the structure's list, and are given only where an element's atoms differ by 0.05 e or more.", "A Bader charge is not an oxidation state: in a salt it's usually smaller, and in an alloy it also counts how the atoms share the space.", "Our own script averages the atoms' charges, and gives any maximum of the density on a bond between two like atoms of a non-metal or metalloid to those atoms.", "The values leave out spin–orbit coupling.", "The remaining notes are on the crystal's structure and ground state.", "A real form can lie above another if it is made at high pressure or temperature. DFT can also misrank two forms, as r²SCAN puts rutile above anatase, and hcp Co above bcc.", "In a wide-gap oxide of Ti, V, Nb, Ta, Mo or W, the gap in r²SCAN is typically 0 to 15% below the measured edge of absorption, by our tests."], "caution": "The crystal's structure or ground state is in some doubt; see the notes after the results.", "values": {"mean_charges_e": {"Tl": 0.87, "Sc": 2.2, "Mo": 2.74, "O": -1.07}, "charges_of_unlike_sites_e": {"O1": -0.94, "O2": -1.11}, "mean_basin_volumes_Å3": {"Tl": 28.8, "Sc": 8.4, "Mo": 11.5, "O": 18.4}}, "structure": {"cell": {"a": 5.815, "c": 7.42}, "sites": [["Tl", "1a", 0, 0, 0], ["Sc", "1b", 0, 0, 0.5], ["Mo", "2d", "1/3", "2/3", 0.2545], ["O", "2d", "1/3", "2/3", 0.0225], ["O", "6i", 0.1658, 0.8342, 0.3311]], "relaxed_in": "r²SCAN", "starting_structure": "a calculated one from the Materials Project"}, "ground_state": {"method": "r²SCAN", "program": "our DFT code", "energy_above_hull_meV_per_atom": 7, "magnetic_order": "none"}, "notes_on_the_results": {"notes": ["The basins leave out 5% of the cell, where the density is under 0.001 electrons per bohr³.", "The remaining notes are on the crystal's structure and ground state.", "The crystal lies 7 meV per atom above another structure of this formula, one from the Materials Project in space group Pnma."]}, "run_times": {"this_property": ["Our DFT code, r²SCAN single point with Bader charges (12 atoms, 240 k-points): 14 s on 4 vCPUs (AMD EPYC)."]}}